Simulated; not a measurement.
{"formula": "Ba3Tm4O9", "space_group": "R32", "property": "phonon spectrum", "method": {"name": "harmonic phonons by finite displacements in r²SCAN", "program": "Our DFT code for the forces and phonopy 4.13 for the interpolation, with our own scripts for the force constants and sums", "known_error": "In our tests of r²SCAN on insulators without moments, the highest optical frequency at Γ, without any longitudinal shift, was typically 1.3% from the measured one (91 crystals) and the entropy at 298 K 1.2% (62), with nine in ten within about 6 and 4%, but one soft polar mode was 30% too low."}, "notes": ["The force constants are from frozen waves at 4 distinct wavevectors, on a superlattice that is at least 12 Å across.", "The LO–TO splitting is from Born charges and ε∞ found by perturbation theory in our DFT code with r²SCAN.", "The optical frequencies at Γ are without the shift of the longitudinal modes.", "The sums over the modes are given whether or not the crystal survives to each temperature, and leave out anharmonicity and thermal expansion.", "The sums also lack the part of the 4f electrons that are held in the core.", "An instability between the calculated wavevectors could be missed, as could a weak one to a uniform strain.", "The Debye temperature is that of a Debye spectrum with the same mean frequency, and can lie far from the usual one, which rests on the sound waves.", "The dispersion's lines are in the reciprocal axes of the conventional cell, and run from Γ up to the wave that doubles the primitive cell. A point with * is interpolated, which is least sure for the lowest branches, and can make a real mode imaginary. At ζ = 0 the longitudinal modes have their shift for that direction.", "Wavevectors q are in the reciprocal axes of the conventional cell.", "Our tests of these vibrations against measurement had no crystal with a partly filled 4f shell in the core.", "The remaining notes are on the crystal's structure and ground state.", "A real form can lie above another if it is made at high pressure or temperature. DFT can also misrank two forms, as r²SCAN puts rutile above anatase, and hcp Co above bcc.", "Tm is calculated as trivalent, with its 4f electrons held in the core, so their moment and levels are left out. Its PAW file is pslibrary's, regenerated with an added f projector that was set by agreement with VASP.", "Tm's empty 4f level may really lie below the conduction band, and narrow the gap.", "The gap in r²SCAN is usually too narrow, unless a real 4f level lies inside it."], "structure": {"cell": {"a": 6.012, "c": 24.972}, "sites": [["Ba", "3a", 0, 0, 0], ["Ba", "6c", 0, 0, 0.418], ["Tm", "6c", 0, 0, 0.1571], ["Tm", "6c", 0, 0, 0.2819], ["O", "9d", 0.5519, 0, 0], ["O", "18f", 0.0129, 0.4593, 0.4438]], "relaxed_in": "r²SCAN", "starting_structure": "a measured one from the Crystallography Open Database"}, "values": {"has_imaginary_modes": false, "highest_frequency_cm-1": 694, "optical_frequencies_at_gamma_cm-1": [21, 75, 75, 79, 79, 81, 104, 104, 109, 121, 130, 131, 131, 136, 136, 162, 164, 164, 191, 192, 192, 192, 208, 208, 215, 230, 230, 254, 278, 278, 329, 329, 346, 346, 408, 411, 461, 461, 510, 510, 519, 519, 571, 633, 693], "highest_longitudinal_frequency_at_gamma_cm-1": 694, "frequencies_at_zone_boundary_cm-1": {"q = (0, 1/2, 1)": [14, 26, 49, 60, 73, 76, 77, 85, 91, 104, 106, 111, 126, 131, 141, 143, 145, 153, 163, 166, 174, 180, 189, 202, 216, 231, 243, 249, 258, 266, 275, 278, 285, 335, 338, 349, 375, 399, 407, 457, 499, 509, 516, 519, 581, 599, 636, 669], "q = (1/2, 0, 1/2)": [20, 34, 47, 66, 72, 78, 82, 83, 87, 99, 112, 118, 122, 127, 129, 143, 147, 148, 157, 165, 178, 192, 193, 201, 207, 233, 236, 239, 257, 257, 281, 284, 314, 333, 337, 351, 381, 388, 406, 469, 487, 499, 507, 530, 589, 597, 650, 660], "q = (0, 0, 3/2)": [40, 40, 44, 54, 54, 82, 93, 93, 95, 103, 103, 103, 109, 114, 114, 129, 159, 161, 161, 162, 167, 167, 189, 189, 203, 208, 208, 222, 222, 225, 291, 291, 308, 308, 354, 354, 405, 406, 455, 471, 471, 491, 491, 530, 530, 613, 664, 680]}, "dispersion_cm-1": {"(ζ, 0, 0)": {"ζ = 0": [0, 0, 0, 21, 75, 79, 79, 81, 86, 104, 109, 110, 121, 130, 131, 135, 136, 140, 162, 164, 168, 191, 191, 192, 193, 208, 208, 215, 230, 249, 254, 277, 327, 329, 346, 346, 359, 408, 411, 461, 510, 510, 516, 519, 571, 589, 633, 693], "ζ = 3/4*": [26, 41, 52, 62, 70, 82, 86, 90, 96, 96, 99, 106, 113, 123, 125, 133, 148, 158, 163, 167, 174, 185, 186, 196, 205, 214, 221, 233, 242, 270, 278, 280, 306, 314, 345, 357, 379, 405, 410, 470, 488, 493, 519, 530, 552, 605, 651, 675], "ζ = 3/2": [14, 26, 49, 60, 73, 76, 77, 85, 91, 104, 106, 111, 126, 131, 141, 143, 145, 153, 163, 166, 174, 180, 189, 202, 216, 231, 243, 249, 258, 266, 275, 278, 285, 335, 338, 349, 375, 399, 407, 457, 499, 509, 516, 519, 581, 599, 636, 669]}, "(ζ, ζ, 0)": {"ζ = 0": [0, 0, 0, 21, 75, 79, 79, 81, 86, 104, 109, 110, 121, 130, 131, 135, 136, 140, 162, 164, 168, 191, 191, 192, 193, 208, 208, 215, 230, 249, 254, 277, 327, 329, 346, 346, 359, 408, 411, 461, 510, 510, 516, 519, 571, 589, 633, 693], "ζ = 1/3*": [22, 57, 60, 66, 66, 74, 75, 86, 90, 104, 113, 116, 124, 125, 134, 144, 146, 152, 163, 166, 175, 186, 197, 201, 216, 233, 243, 250, 258, 268, 270, 282, 300, 327, 344, 359, 365, 394, 404, 464, 496, 501, 512, 519, 594, 596, 653, 653], "ζ = 1/2": [14, 26, 49, 60, 73, 76, 77, 85, 91, 104, 106, 111, 126, 131, 141, 143, 145, 153, 163, 166, 174, 180, 189, 202, 216, 231, 243, 249, 258, 266, 275, 278, 285, 335, 338, 349, 375, 399, 407, 457, 499, 509, 516, 519, 581, 599, 636, 669]}, "(0, 0, ζ)": {"ζ = 0": [0, 0, 0, 41, 75, 75, 79, 79, 86, 104, 104, 109, 125, 130, 131, 131, 136, 136, 162, 164, 164, 191, 191, 191, 193, 208, 208, 215, 230, 230, 277, 277, 329, 329, 346, 346, 403, 411, 454, 461, 461, 510, 510, 519, 519, 628, 633, 694], "ζ = 3/4*": [24, 24, 41, 58, 64, 64, 83, 87, 89, 103, 104, 104, 119, 122, 125, 132, 148, 151, 161, 164, 169, 172, 189, 195, 196, 203, 211, 220, 226, 228, 282, 284, 316, 321, 350, 352, 404, 408, 455, 464, 466, 500, 500, 526, 527, 617, 650, 689], "ζ = 3/2": [40, 40, 44, 54, 54, 82, 93, 93, 95, 103, 103, 103, 109, 114, 114, 129, 159, 161, 161, 162, 167, 167, 189, 189, 203, 208, 208, 222, 222, 225, 291, 291, 308, 308, 354, 354, 405, 406, 455, 471, 471, 491, 491, 530, 530, 613, 664, 680]}}, "density_of_states": {"bin_width_cm-1": 40, "percent_of_modes": [3, 10, 13, 11, 11, 9, 8, 4, 6, 4, 3, 2, 6, 3, 3, 2, 3, 0]}, "mean_frequency_cm-1": 255, "mean_frequency_by_element_cm-1": {"Ba": 92, "Tm": 150, "O": 356}, "debye_temperature_of_the_mean_frequency_K": 490, "widest_gap_cm-1": 0, "zero_point_energy_meV_per_atom": 47.5, "vibrational_free_energy_meV_per_atom": {"50 K": 47, "100 K": 43, "200 K": 27, "298 K": 2, "600 K": -114, "1000 K": -326}, "vibrational_entropy_J_per_K_mol_atoms": {"50 K": 3.6, "100 K": 9.8, "200 K": 20.5, "298 K": 28.5, "600 K": 44.4, "1000 K": 56.8}, "isochoric_heat_capacity_J_per_K_mol_atoms": {"50 K": 6.0, "100 K": 12.1, "200 K": 18.5, "298 K": 21.3, "600 K": 23.9, "1000 K": 24.5}, "isochoric_specific_heat_at_298_K_J_per_g_K": 0.277, "mean_on_site_force_constant_N_per_m": {"Ba": 91, "Tm": 283, "O": 145}, "rms_displacement_along_one_axis_at_298_K_Å": {"Ba": 0.142, "Tm": 0.067, "O": 0.116}, "rms_displacement_along_one_axis_at_0_K_Å": {"Ba": 0.044, "Tm": 0.029, "O": 0.064}, "rms_displacement_by_axis_at_298_K_Å": {"Ba": {"c": 0.195, "perpendicular to c": 0.106}, "Tm": {"c": 0.065, "perpendicular to c": 0.067}, "O": {"c": 0.1, "perpendicular to c": 0.123}}}, "ground_state": {"method": "r²SCAN", "program": "our DFT code", "energy_above_hull_meV_per_atom": 10, "magnetic_order_without_4f_moments": "none"}, "notes_on_the_results": {"notes": ["The zone's boundary is listed only where a wave doubles the cell. The softest mode there has 93% of its kinetic energy on Ba, and moves the atoms mostly along c. Ba moves furthest.", "The spectrum has no gap wider than 6 cm⁻¹.", "The remaining notes are on the crystal's structure and ground state.", "The crystal's relaxation began in space group R3 with 16 atoms in the primitive cell, and ended within 0.03 Å of the higher symmetry of space group R32.", "The crystal lies 10 meV per atom above another structure of this formula, one from our own calculations in space group R3."]}, "run_times": {"this_property": ["Our DFT code, r²SCAN single point, 19 runs (16 atoms, 4×4×4 k-mesh): 18 to 36 s each on 4 vCPUs (AMD EPYC), summing to 8.3 min.", "Our DFT code, r²SCAN single point, 59 runs (32 atoms, 32 k-points): 12 to 27 s each on 16 vCPUs (AMD EPYC), summing to 21 min.", "Our DFT code, r²SCAN DFPT permittivity and Born charges with their ground state (16 atoms, 49 k-points, 64-point k-mesh for the field's response in a reduced basis): 2.3 min on 16 vCPUs (AMD EPYC).", "phonopy, phonon spectrum and thermal properties from given force constants (16 atoms): 5 s on 4 vCPUs (AMD EPYC).", "phonopy, phonon density of states from given force constants (16 atoms): 3 s on 4 vCPUs (AMD EPYC).", "phonopy, phonon dispersion from given force constants (16 atoms): 2 s on 4 vCPUs (AMD EPYC).", "Together these used 6.8 vCPU-hours."]}}